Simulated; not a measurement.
{"formula": "Cu3AuZn3", "space_group": "P-1", "property": "electric field gradients and quadrupole couplings", "method": {"name": "r²SCAN", "program": "dft", "known_error": "These runs use's own PAW data, which differ from the ground state's."}, "notes": ["The gradients are for atoms at rest. Vzz is the tensor's principal value of largest size. A coupling is the size of eQVzz/h, for the isotope's tabulated quadrupole moment Q (Stone, IAEA, INDC(NDS)-0833, 2021). A site's number counts its element's sites in the structure's order.", "Spin–orbit coupling is left out, which can move the gradients at and beside Au. In our tests it moved some heavy elements' by next to nothing, and Bi's in Bi₂Se₃ by over half."], "caution": "Some of these results are doubtful; see the notes after them.", "values": {"sites": {"Cu1": {"Vzz_1e21_V_per_m2": -1.49, "asymmetry": 0.58, "isotope": "63Cu", "quadrupole_coupling_size_MHz": 7.95, "highest_NQR_line_MHz": 4.19}, "Cu2": {"Vzz_1e21_V_per_m2": 1.8, "asymmetry": 0.64, "isotope": "63Cu", "quadrupole_coupling_size_MHz": 9.58, "highest_NQR_line_MHz": 5.11}, "Cu3": {"Vzz_1e21_V_per_m2": 1.41, "asymmetry": 0.12, "isotope": "63Cu", "quadrupole_coupling_size_MHz": 7.48, "highest_NQR_line_MHz": 3.75}, "Au": {"Vzz_1e21_V_per_m2": 3.06, "asymmetry": 0.85, "Vzz_axis": "towards a neighbouring Zn", "isotope": "197Au", "quadrupole_coupling_size_MHz": 40.5, "highest_NQR_line_MHz": 22.6}, "Zn1": {"Vzz_1e21_V_per_m2": -1.78, "asymmetry": 0.25, "isotope": "67Zn", "quadrupole_coupling_size_MHz": 5.24, "highest_NQR_line_MHz": 1.55}, "Zn2": {"Vzz_1e21_V_per_m2": -2.36, "asymmetry": 0.71, "isotope": "67Zn", "quadrupole_coupling_size_MHz": 6.97, "highest_NQR_line_MHz": 1.93}, "Zn3": {"Vzz_1e21_V_per_m2": 1.96, "asymmetry": 0.64, "isotope": "67Zn", "quadrupole_coupling_size_MHz": 5.78, "highest_NQR_line_MHz": 1.62}}}, "structure": {"cell": {"a": 5.05, "b": 6.366, "c": 6.918, "alpha": 64.05, "beta": 70.17, "gamma": 74.42}, "sites": [["Cu", "2i", 0.0339, 0.0838, 0.1297], ["Cu", "2i", 0.2938, 0.2262, 0.7168], ["Cu", "2i", 0.4572, 0.8222, 0.9833], ["Au", "2i", 0.4008, 0.6222, 0.7216], ["Zn", "2i", 0.1229, 0.489, 0.145], ["Zn", "2i", 0.1731, 0.675, 0.4033], ["Zn", "2i", 0.2597, 0.0525, 0.4348]], "relaxed_in": "r²SCAN", "starting_structure": "a calculated one from the Alexandria database"}, "ground_state": {"method": "r²SCAN", "program": "dft", "energy_above_hull_meV_per_atom": 33, "magnetic_order": "none"}, "notes_on_the_results": {"notes": ["At Au, a coarser mesh of k-points changes the gradient by 12%.", "By Löwdin's projections in the DFT code, Au's d orbitals hold 9.76 electrons, and dxy + dx²−y² − (dxz + dyz)/2 − dz² is +0.01, with z along the axis of Vzz. These counts move charge from anions to cations, so they compare only between sites with like neighbours, and to about 0.03 electron. A positive imbalance makes Vzz more positive, but uneven p orbitals, which aren't counted, often outweigh it.", "The gradient at Au is less sure than the known error says. Those of linear gold(I) were 11 to 38% too small, and those of square-planar gold(III) up to 1.9 mm/s off, most of all where the measured one is near zero.", "At Cu1, Cu2, Cu3, Zn1, Zn2 and Zn3, a coarser mesh of k-points may change the gradient by up to a quarter, or by 0.04 × 10²¹ V/m² where it is small.", "Where the asymmetry is near 1, Vzz's sign and axis say little."]}, "run_times": {"this_property": ["r²SCAN single point with electric field gradients (14 atoms, 1,053 k-points): 94 s on 16 vCPUs (Intel Xeon).", "r²SCAN single point with electric field gradients on a coarser k-mesh as a check (14 atoms, 490 k-points): 51 s on 16 vCPUs (Intel Xeon).", "r²SCAN single point (14 atoms, 490 k-points): 71 s on 16 vCPUs (Intel Xeon).", "Together these used 58 vCPU-minutes."]}}